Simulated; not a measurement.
{"formula": "MgNiZn4", "space_group": "Pmma", "property": "relaxed structure and formation energy", "method": {"name": "r²SCAN", "program": "dft", "known_error": "On alloys and other crystals with few anions or none in our tests, it missed measured formation enthalpies by 0.05 eV per atom and volumes by 1.5% on average. Its competing phases and elements may have used any of our builds. Put on one zero, their energies agreed within 0.13 meV per atom in nine of ten, but about one magnetic run in fifty ended in another state."}, "notes": ["A learned potential took the relaxation's first steps, and DFT finished it. No distortion of lower symmetry was looked for, except any that an order of spins or orbitals brings, so the crystal may be unstable against one.", "The hull is built from a list of measured and predicted phases of these elements, in the same method. Most of those were relaxed by a learned potential and then loosely by DFT, which in a few left the potential's cell as it was.", "In our tests the cohesive energies of 22 transition metals missed by 0.4 eV per atom on average, and a compound carries its elements' errors in proportion.", "The states at the Fermi level are averaged over about 0.1 eV.", "A label such as Zn1 counts that element's sites, in the structure's order.", "The formation energy is relative to hcp Mg, ferromagnetic fcc Ni and hcp Zn.", "Our list of phases has no other structure of this formula, so none was compared."], "structure": {"cell": {"a": 8.366, "b": 2.852, "c": 7.18}, "sites": [["Mg", "2e", 0.25, 0, 0.4508], ["Ni", "2e", 0.25, 0, 0.8221], ["Zn", "2a", 0, 0, 0], ["Zn", "2f", 0.25, 0.5, 0.1106], ["Zn", "4j", 0.033, 0.5, 0.6833]], "relaxed_in": "r²SCAN", "before_relaxation": {"source": "a calculated one from the Alexandria database", "space_group": "Pmma", "cell": {"a": 8.471, "b": 2.979, "c": 7.16}, "sites": [["Mg", "2e", 0.25, 0, 0.4449], ["Ni", "2e", 0.25, 0, 0.8193], ["Zn", "2a", 0, 0, 0], ["Zn", "2f", 0.25, 0.5, 0.1065], ["Zn", "4j", 0.036, 0.5, 0.6825]]}}, "values": {"formation_energy_eV_per_atom": -0.119, "energy_above_hull_meV_per_atom": 94, "cohesive_energy_eV_per_atom": 2.16, "band_gap_eV": 0.0, "states_at_fermi_level_per_eV_per_atom": 0.34, "unenhanced_sommerfeld_coefficient_mJ_per_K2_per_mol_of_atoms": 0.81, "density_g_per_cm3": 6.68, "volume_Å3_per_atom": 14.28, "magnetic_order": "none", "dimensions_of_bonding": 3, "is_polar": false, "nearest_neighbours_Å": {"Ni–Zn": 2.45, "Mg–Ni": 2.67}, "neighbours": {"Mg": "1 Ni at 2.67 Å, 10 Zn (2 at 2.83, 4 at 2.85 and 4 at 2.93 Å) and 2 Mg at 2.85 Å", "Ni": "8 Zn (2 at 2.45, 4 at 2.51 and 2 at 2.52 Å), 1 Mg at 2.67 Å and 2 Ni at 2.85 Å", "Zn1": "2 Ni at 2.45 Å and 10 Zn (4 at 2.65, 4 at 2.70 and 2 at 2.85 Å) [cuboctahedron]", "Zn2": "2 Ni at 2.52 Å, 8 Zn (4 at 2.65, 2 at 2.79 and 2 at 2.85 Å) and 2 Mg at 2.83 Å [anticuboctahedron]", "Zn3": "2 Ni at 2.51 Å, 6 Zn at 2.69 to 2.85 Å and 4 Mg (2 at 2.85 and 2 at 2.93 Å) [anticuboctahedron]"}, "lowest_mixture_of_other_formulas": [{"formula": "Mg2NiZn3", "space_group": "R-3m", "share_of_atoms": 0.5, "formation_energy_eV_per_atom": -0.253, "structure_is_from": "Alexandria"}, {"formula": "Ni2Zn11", "space_group": "I-43m", "share_of_atoms": 0.418, "formation_energy_eV_per_atom": -0.168, "structure_is_from": "the Materials Project"}, {"formula": "Ni16Zn53", "space_group": "Cmce", "share_of_atoms": 0.082, "formation_energy_eV_per_atom": -0.201, "structure_is_from": "the Materials Project"}], "energy_above_that_mixture_meV_per_atom": 94}, "notes_on_the_results": {"notes": ["No lower state came from starting with parallel or opposed spins."]}, "run_times": {"relaxation_and_ground_state": ["The learned potential PET-OMat, first guess at the structure, which DFT may not use (12 atoms): 9 s on 4 vCPUs (AMD EPYC).", "r²SCAN single point, 9 runs (12 atoms): from 15 s (216 k-points, light settings) to 53 s (216 k-points, spin-polarised, light settings) on 4 vCPUs (Intel Xeon), summing to 4.7 min.", "r²SCAN single point, 4 runs (24 atoms, spin-polarised, light settings): from 7 s to 18 s (both of those: 120 k-points) on 16 vCPUs, summing to 50 s.", "r²SCAN relaxation, 2 runs (12 atoms): 12 s (216 k-points, 6 steps) and 14 s (520 k-points, 4 steps) on 16 vCPUs.", "r²SCAN single point with band energies (12 atoms, 264 k-points, bands at 232 k-points): 12 s on 16 vCPUs (Intel Xeon).", "Together these used 43 vCPU-minutes."]}}